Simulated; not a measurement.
{"material": "amorphous H₄₈Si₃₀N₂₂ at 2.353 g/cm³", "nominal_atomic_percent": {"H": 48.0, "N": 22.0, "Si": 30.0}, "how_its_cells_were_made": "Learned potentials (NEPs) cooled 6 melts of about 152 atoms (starting temperature 2900 to 3200 K) at 6.2 to 26 K/ps, at the stated density. Of several coolings of each, the amorphous one of lowest energy was annealed by the learned potential PET-MAD. The amorphous ones were 6 from the NEP fitted to PBEsol. VASP, in r²SCAN+rVV10 without spin, then relaxed each glass's atoms at 0 K. Springs hindered gas molecules from forming while it was hot. The density is an input. So fast a quench leaves far more dangling bonds than a real film has, and the composition may really crystallise or unmix.", "cells": 4, "density": {"method": "It's an input.", "g_per_cm3": 2.35}, "pressure": {"method": "The static pressure at that density, in r²SCAN+rVV10 by our DFT code.", "known_error": "It was within 1.5 GPa of VASP's in 19 films. It depends on the quench, and isn't a prediction of a deposited film's stress.", "caution": "Some of these results are doubtful; see the notes after them.", "gpa": 10.9, "notes_on_the_results": {"caution": ["At this density the quenched network is strongly compressed, so the values below aren't those of a film that is free of stress."]}}, "thermal_conductivity": {"method": "Calculated by the harmonic theory of Allen and Feldman, in r²SCAN+rVV10 without spin, by our plane-wave PAW DFT code. That relaxed each cell's atoms again at its volume, to 0.003 eV/Å, and found its force constants by perturbation theory, at 500 eV and the k-point (¼, ¼, ¼). They were interpolated to 4×4×4 wavevectors, with the long-ranged forces of the Born charges. A mode's diffusivity sums its couplings to the others by the heat flux, and we gave that sum's delta function a Gaussian's standard deviation of 1.7 meV, which is four spacings of the lower half of the modes. The modes have Bose–Einstein statistics, and the structure is frozen at every temperature. Anharmonicity, the long free paths of sound waves, any electrons' heat and a film's interfaces are left out.", "known_error": "It failed its check, and can read far too low. For 17 films of silicon nitride, silicon and carbon at room temperature, it gave a median 0.7 of the measured value, and 0.4 to 1.0 for eight in ten. It told them apart no better than one constant does. Hydrogenated silicon came out at a third of the measured value, and a bulk diamond-like carbon at under a tenth. Three carbon films read 0.8 to 1.5 at room temperature, and 0.4 to 0.9 at 100 K.", "numerical_tests": "In tests on ten networks' cells, more k-points moved the value at 300 K by 1% or less, and the Born charges' forces by up to 3%. Twice the atoms raised silicon's by 11%. VASP's force constants, with our own sum, agreed within about 1% in one cell.", "cautions": ["Some of these results are doubtful; see the notes after them."], "at_300_k_w_per_m_k": 0.884, "its_standard_error_over_the_cells": 0.01, "by_cell_at_300_k_w_per_m_k": {"1": 0.887, "2": 0.912, "3": 0.847, "4": 0.89}, "thermal_diffusivity_at_300_k_mm2_per_s": 0.42, "by_temperature_w_per_m_k": {"100 K": 0.394, "150 K": 0.563, "200 K": 0.692, "250 K": 0.797, "300 K": 0.884, "400 K": 1.01, "500 K": 1.1, "600 K": 1.16}, "notes_on_the_results": {"cautions": ["In cell 3, halving or doubling the Gaussian changes the value at 100 K by 11%."]}}, "minimum_thermal_conductivity": {"method": "Cahill and Pohl's formula, for comparison, with the speeds of sound from Voigt's averages of VASP's r²SCAN+rVV10 elastic constants. For those a learned potential proposed how the ions follow a strain.", "known_error": "For 17 films, the value at 300 K was a median 0.75 of the measured one, and 0.55 to 1.5 for eight in ten. It told them apart no better than one constant does.", "longitudinal_and_transverse_speeds_km_per_s": [7.96, 4.23], "at_300_k_w_per_m_k": 1.6, "at_high_temperature_w_per_m_k": 2.2}, "thermodynamics": {"method": "Our harmonic sums over the same r²SCAN+rVV10 modes of our DFT code, at constant volume.", "known_error": "They weren't checked against measurements. They leave out anharmonicity, expansion, the glass transition and the configurational entropy.", "heat_capacity_j_per_g_k": {"100 K": 0.248, "150 K": 0.421, "200 K": 0.588, "250 K": 0.749, "300 K": 0.896, "400 K": 1.14, "500 K": 1.31, "600 K": 1.45}, "vibrational_entropy_at_300_k_j_per_k_and_mole_of_atoms": 8.5, "zero_point_energy_mev_per_atom": 169.0}, "vibrations": {"method": "Our sums over the same harmonic r²SCAN+rVV10 modes and Allen–Feldman diffusivities of our DFT code, with the cells pooled. A participation ratio is 1 where all atoms share a mode's energy equally.", "known_error": "They weren't checked against measurements. In four cells of various glasses, VASP's wavenumbers agreed within about 5 cm⁻¹ (root mean square). So small a cell describes the lowest band poorly, and overstates a localised mode's participation ratio.", "columns": ["per cent of the modes", "their mean diffusivity in mm²/s", "per cent of the conductivity at 300 K", "their mean participation ratio at Γ", "per cent of the infrared intensity at Γ, by the Born charges of every cell"], "by_wavenumber_per_cm": {"0 to 200": [9.1, 0.809, 39.6, 0.23, 0.4], "200 to 400": [16.5, 0.449, 35.1, 0.28, 2.4], "400 to 600": [11.4, 0.256, 10.4, 0.26, 6.9], "600 to 800": [13.6, 0.204, 6.5, 0.25, 25.2], "800 to 1000": [20.6, 0.229, 6.7, 0.28, 41.1], "1000 to 1200": [12.1, 0.151, 1.7, 0.18, 8.5], "1200 to 1400": [0.7, 0.005, 0.0, 0.01, 0.5], "1400 to 1600": [0.1, 0.001, 0.0, 0.01, 0.1], "1600 to 1800": [0.2, 0.025, 0.0, 0.01, 0.9], "1800 to 2000": [0.3, 0.01, 0.0, 0.01, 1.3], "2000 to 2200": [1.0, 0.004, 0.0, 0.01, 1.8], "2200 to 2400": [12.7, 0.012, 0.0, 0.02, 9.7], "2400 to 2600": [1.6, 0.002, 0.0, 0.01, 0.8], "3000 to 3200": [0.1, 0.001, 0.0, 0.01, 0.3], "3200 to 3400": [0.1, 0.0, 0.0, 0.01, 0.1], "3400 to 3600": [0.1, 0.0, 0.0, 0.01, 0.1]}}, "dielectric_response": {"method": "Perturbation theory in r²SCAN+rVV10 by our DFT code, on a shifted 2×2×2 mesh, with the ions' part from the harmonic modes at Γ. One soft mode can dominate that part in a cell, so these are medians over every cell.", "known_error": "These weren't checked against measurements, and defect levels in a quenched cell's gap can inflate them. In 16 cells the electronic constant was a median 7% above that of a method in VASP, and the static one 11%.", "electronic_dielectric_constant": 4.45, "static_dielectric_constant": 7.95, "mean_born_charges_e": {"H": -0.48, "N": -2.55, "Si": 2.63}}, "notes_on_the_results": {"remarks": ["2 melts gave no relaxation. The relaxation stalled.", "The cells together hold free molecules, which a real film might lose: 1 H4Si, 2 H6Si2."]}, "run_times": ["r²SCAN+rVV10 relaxation, perturbation theory with a field and Allen–Feldman sums in our DFT code, 4 runs (151 to 154 atoms): 931 to 1,111 s each on 16 vCPUs (AMD EPYC)."]}